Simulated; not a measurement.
{"formula": "Ba12PdAu5", "space_group": "C2/m", "property": "Mössbauer parameters", "of": {"nucleus": "197Au"}, "method": {"name": "r²SCAN+rVV10", "program": "dft", "known_error": "Those of linear gold(I) were 11 to 38% too small, and those of square-planar gold(III) up to 1.9 mm/s off, most of all where the measured one is near zero. These runs use the DFT code's usual PAW data, as the ground state did."}, "notes": ["The hyperfine field rests on the calculated magnetic order, leaves out its orbital and dipolar parts, which can be as large, and isn't given as a value. It has hardly been tested at this nucleus, and may be several times off.", "Spin–orbit coupling is left out, which can move the gradients at and beside Au. In our tests it moved some heavy elements' by next to nothing, and Bi's in Bi₂Se₃ by over half.", "The gradients are those of the magnetic state, whose order, uneven filling of the orbitals or slight distortion can give a site a gradient or an asymmetry that the structure's symmetry forbids.", "The line was fitted to shifts from −1.47 to +2.45 mm/s, so one outside that range may be further off."], "caution": "Some of these results are doubtful; see the notes after them.", "structure": {"cell": {"a": 8.116, "b": 14.055, "c": 15.21, "beta": 100.22}, "sites": [["Ba", "4i", 0.127, 0, 0.3812], ["Ba", "4i", 0.2853, 0, 0.8832], ["Ba", "8j", 0.1265, 0.3335, 0.3788], ["Ba", "8j", 0.201, 0.1621, 0.1168], ["Pd", "2a", 0, 0, 0], ["Au", "2d", 0, 0.5, 0.5], ["Au", "4g", 0, 0.3333, 0], ["Au", "4h", 0, 0.1676, 0.5]], "relaxed_in": "r²SCAN+rVV10", "starting_structure": "a calculated one from the Alexandria database"}, "values": {"sites": {"Au1": {"isomer_shift_mm_per_s": null, "quadrupole_splitting_mm_per_s": 0.62, "Vzz_1e21_V_per_m2": 5.82, "asymmetry": 0.14, "Vzz_axis": "at 52° to its shortest bond (to Ba)", "contact_hyperfine_field_T": null}, "Au2": {"isomer_shift_mm_per_s": null, "quadrupole_splitting_mm_per_s": -0.32, "Vzz_1e21_V_per_m2": -3.03, "asymmetry": 0.01, "Vzz_axis": "at 57° to its shortest bond (to Ba)", "contact_hyperfine_field_T": null}, "Au3": {"isomer_shift_mm_per_s": null, "quadrupole_splitting_mm_per_s": 0.61, "Vzz_1e21_V_per_m2": 5.78, "asymmetry": 0.08, "Vzz_axis": "at 55° to its shortest bond (to Ba)", "contact_hyperfine_field_T": null}}}, "ground_state": {"method": "r²SCAN+rVV10", "program": "dft", "energy_above_hull_meV_per_atom": 17, "magnetic_order": "ferromagnetic"}, "notes_on_the_results": {"notes": ["The parameters are for atoms at rest. Velocities are for the γ ray of 77.3 keV. The splitting has the sign of eQVzz, for the ground level's tabulated quadrupole moment Q of +547 mb (Stone, IAEA, INDC(NDS)-0833, 2021). A site's number counts its element's sites in the structure's order.", "At Au1 the isomer shift comes out as +8.96 mm/s.", "At Au1 the calculation gives a contact hyperfine field of −12.2 T, counted as positive along the crystal's net spin moment.", "At Au2 the isomer shift comes out as +8.76 mm/s.", "At Au2, a coarser mesh of k-points changes the quadrupole splitting by 0.02 mm/s.", "At Au2 the calculation gives a contact hyperfine field of +34.3 T, counted as positive along the crystal's net spin moment.", "At Au3 the isomer shift comes out as +8.96 mm/s.", "At Au3 the calculation gives a contact hyperfine field of −12.2 T, counted as positive along the crystal's net spin moment.", "The isomer shift is against a source in Pt, from the density at the nucleus by a straight line that is fitted to the measured shifts of 12 sites. It misses those by nearly a fifth of their range, so the shift isn't given as a value.", "The remaining notes are on the crystal's structure and ground state.", "DFT often gives a metal weak moments that the real one lacks, so this one's may not be real."]}, "run_times": {"this_property": ["r²SCAN+rVV10 single point with electric field gradients (18 atoms, 252 k-points, spin-polarised): 14 min on 16 vCPUs (Intel Xeon).", "r²SCAN+rVV10 single point with electric field gradients on a coarser k-mesh as a check (18 atoms, 135 k-points, spin-polarised): 7.3 min on 16 vCPUs (Intel Xeon).", "Together these used 5.7 vCPU-hours."]}}